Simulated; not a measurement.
{"step": "CH2OH* → CHOH* + H*", "face": "tetragonal WSi₂(112)", "about": "Part of a network of reactions for the thermal atomic layer deposition of WSi2 on itself. The slab was cut from the crystal at rev-vdW-DF2's lattice (a = 3.226, c = 7.858 Å), and is 8.4 Å thick, with its lowest 57% of atoms held and Si outermost. In rev-vdW-DF2 it had the lowest surface energy of 19 endings of 9 low-index faces that aren't polar, each in its smallest cell, at chemical potentials midway between those of the film's equilibria with its two neighbouring solids. In rev-vdW-DF2's tests of this slab with Cl, CO and an adatom, a finer k-mesh than the energies' moved an energy of adsorption by up to 0.005 eV (0.3%), a wider cell (where the site was the same) by 0.04 eV (2.4%), and more held layers by 0.09 eV (5.5%), where the percentages are of those energies' mean size. Its outer atoms shift off their symmetric places, in patterns that lie within 0.02 eV a cell of one another. The film is taken to be this form of the crystal, though it may grow in another, or be amorphous.", "method": "Plane-wave PAW DFT in our DFT code. rev-vdW-DF2 made the structures and vibrations, from starts that learned potentials proposed, and r²SCAN+rVV10, optB88-vdW and RPBE are single points on those structures. optB88-vdW is close kin to rev-vdW-DF2, so their agreement shows little, and RPBE has no dispersion, so it binds large fragments too weakly. A star marks what is adsorbed. Each fragment is alone in its cell on a clean face, where a film that grows is crowded and rough. Energies are electronic, with no zero-point energy unless they say so. The slab is W24Si60, with its lowest 48 atoms held, in a cell of 1.24 nm² by 25 Å, with a dipole correction. Its k-mesh is 2×2 shifted for structures and 3×3 for energies, which are extrapolated from a Gaussian smearing of 0.2 eV. Each energy had a search for lower electronic states. rev-vdW-DF2's also tested for a magnet, and the other methods have spin only where it found one. Wavenumbers are with the slab held still, so by the reduced mass the stretch of a bond to one of its atoms is too low, by up to about half where that atom is much the lighter. Reactants and products are each at their lowest found, and apart, from runs that aren't among those timed here. Atoms count as bonded within 1.22 times the sum of their covalent radii plus 0.1 Å, and hollows of different stacking aren't told apart.", "search": "The learned potential PET-MAD began 18 scans and 40 guesses with the bonds half made, and refined the lowest, which it also tried at 24 other places. Another learned potential climbed from 32 copies of the lowest tops. DFT tried 4 of the lowest paths, and a lower one may exist. Moves between sites and conformers are taken to be faster than the step. One calculator jumped between all these structures, which is the likely cause of any warning on its trajectory's energy.", "known_errors": ["Against 15 barriers of small molecules on Ru, Rh, Ir and NiAl, derived from measurements (three are those of functionals that match molecular beams, one of them RPBE), the mean absolute error was 0.41 eV (46% of the mean size) in rev-vdW-DF2, 0.50 (55%) in r²SCAN+rVV10, 0.35 (39%) in optB88-vdW and 0.16 (18%) in RPBE. On average rev-vdW-DF2 put the 7 from the gas 0.56 eV (77%) too low, the 5 splittings on the surface 0.29 eV (31%) too low and the 3 recombinations 0.28 eV (22%) too high. In rev-vdW-DF2, 29 differences between them of over 0.2 eV (0.87 on average) were 58% off, and 86% had the right sign. So rev-vdW-DF2 missed our pass mark (0.2 eV and 25%, with differences under 50% off and 85% right in sign). RPBE met it. Trends between faces are barely tested. No measured case had a halogen, a precursor or a large ligand, or was on Mo or a silicide.", "A random 162 steps were searched again on PET-MAD alone, about three times as hard and from another seed. In rev-vdW-DF2 its top was over 0.1 eV lower (about 14% of a typical barrier) in 24, and that much higher in 11. Only 10 of the lower ones were converged saddles that lead to the products, and those were at most 0.5 eV lower.", "As a test of the program alone, VASP made r²SCAN+rVV10 single points on the same structures for 1099 steps of smaller fragments without spin. Its barriers differed from our DFT code's by a mean 0.004 eV (0.6% of their mean size), and by at most 0.03."], "outcome": "The top is a saddle that was converged on DFT's forces, with a negative curvature along its mode. DFT relaxations from its two sides gave the structures before and after it. Those could stop at 0.05 eV/Å, so either may be a shelf and no true minimum.", "top_above_the_reactants_eV": {"rev-vdW-DF2": 1.58, "r²SCAN+rVV10": 1.7, "optB88-vdW": 1.62, "RPBE": 1.71, "range": "0.13 eV, 8% of their mean size (0.12 eV without RPBE)"}, "reaction_energy_eV": {"rev-vdW-DF2": 0.13, "r²SCAN+rVV10": 0.07, "optB88-vdW": 0.16, "RPBE": 0.3, "range": "0.23 eV, 139% of their mean size (0.09 eV without RPBE)", "signs": "agree"}, "rates": {"about": "By transition-state theory, at kT/h over the highest in free energy of the top and the two sides, with no tunnelling, diffusion or count of equivalent paths. Where two fragments meet, a constant is per site, and is to be multiplied by both coverages. The adsorbate's atoms vibrate harmonically on a rigid slab, with imaginary modes and those under 50 cm⁻¹ raised to that, which understates the entropy of what is loosely bound.", "°C": [200, 300, 400], "forward": {"rev-vdW-DF2_zero_point_change_to_the_top_eV": -0.18, "rev-vdW-DF2_prefactor_over_the_top_at_300_°C_per_s": "2.2e+12", "log10_rate_constant_per_s": {"rev-vdW-DF2": [-2.6, 0.1, 1.9], "r²SCAN+rVV10": [-3.9, -1.0, 1.0], "optB88-vdW": [-3.1, -0.4, 1.6], "RPBE": [-4.0, -1.1, 0.9], "range": [1.4, 1.2, 1.0], "range_without_RPBE": [1.3, 1.1, 0.9]}}, "backward": {"rev-vdW-DF2_zero_point_change_to_the_top_eV": -0.07, "rev-vdW-DF2_prefactor_over_the_top_at_300_°C_per_s": "1.6e+13", "log10_rate_constant_per_s": {"rev-vdW-DF2": [-1.5, 1.1, 3.0], "r²SCAN+rVV10": [-3.4, -0.4, 1.6], "optB88-vdW": [-1.7, 1.0, 2.8], "RPBE": [-1.0, 1.5, 3.3], "range": [2.4, 1.9, 1.7], "range_without_RPBE": [1.9, 1.5, 1.4]}}}, "in_rev-vdW-DF2": {"apart": {"CH2OH*": "C to 1 Si", "CHOH*": "C to 2 Si", "H*": "H to 1 Si"}, "along_the_path": {"before": {"eV_against_the_top_on_the_structures_mesh": -1.56, "parting_C1–H2_Å": 1.11, "bonded": "C to 1 Si"}, "top": {"eV_against_the_top_on_the_structures_mesh": 0.0, "parting_C1–H2_Å": 1.91, "bonded": "C to 1 Si; H to 1 Si"}, "after": {"eV_against_the_top_on_the_structures_mesh": -0.42, "parting_C1–H2_Å": 4.15, "bonded": "C to 2 Si; H to 1 Si"}}, "at_the_top": {"bonds_to_the_slab_Å": {"C1–Si(s)": [1.88], "H2–Si(s)": [1.62]}, "own_bonds_Å": {"C1–H3": 1.1, "C1–O4": 1.33, "O4–H5": 1.0}, "bader_charge_e": -0.96, "bader_charges_e": {"C1": -0.03, "H2": -0.46, "H3": 0.07, "O4": -1.07, "H5": 0.53}, "work_function_eV": {"clean": 4.63, "with_it": 4.47}, "largest_move_of_a_slab_atom_Å": 0.46, "wavenumbers_cm-1": "577i 89 105 286 312 538 578 651 827 1158 1225 1339 1371 3021 3102", "structure_Å": "C1 0.00 0.00 1.78; H2 1.12 -1.06 0.65; H3 0.75 0.37 2.49; O4 -0.82 -0.87 2.34; H5 -1.47 -1.21 1.65; Si(s) -0.27 0.73 0.07; Si(s) 0.54 -2.07 -0.47"}}, "doubts": ["Some of these results are doubtful; see the notes after them."], "notes_on_the_results": {"doubts": ["CHOH* moves distant atoms of the slab by up to 0.43 Å, so its energy may include a change of the face itself."]}, "run_times": ["a search for a fragment's poses with the learned potential PET-MAD (89 atoms): 278 s on 16 vCPUs (AMD EPYC).", "a search for a step's saddles with the learned potential PET-MAD (89 atoms): 1,028 s on 16 vCPUs (AMD EPYC).", "rev-vdW-DF2 search for a saddle and its ends in our DFT code, with the learned potential PET-MAD choosing the steps, 2 runs (89 atoms): 529 to 895 s each on 16 vCPUs (AMD EPYC).", "rev-vdW-DF2 relaxation of a slab in our DFT code (84 atoms): 26 s on 16 vCPUs (AMD EPYC).", "rev-vdW-DF2 single point on a slab in our DFT code, with a search for lower electronic states, 3 runs (84 to 89 atoms): 16 to 374 s each on 16 vCPUs (AMD EPYC).", "r²SCAN+rVV10 single point on a slab in our DFT code, with a search for lower electronic states, 2 runs (84 to 89 atoms): 82 to 222 s each on 16 vCPUs (AMD EPYC).", "optB88-vdW single point on a slab in our DFT code, with a search for lower electronic states, 2 runs (84 to 89 atoms): 29 to 57 s each on 16 vCPUs (AMD EPYC).", "RPBE single point on a slab in our DFT code, with a search for lower electronic states, 2 runs (84 to 89 atoms): 19 to 40 s each on 16 vCPUs (AMD EPYC).", "searches for saddles and their ends with a learned potential, and not DFT (89 atoms): 21 s on one shared H100.", "rev-vdW-DF2 force constants of an adsorbate by finite differences in our DFT code (89 atoms): 632 s on 16 vCPUs (AMD EPYC)."]}